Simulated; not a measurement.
{"formula": "Sn", "space_group": "Fd-3m", "property": "the optical frequencies, with the atoms that move in each", "method": {"name": "lattice dynamics at Γ, starting from the crystal as relaxed in r²SCAN+D4", "program": "our DFT code", "run_in": "r²SCAN+D4", "as_run": ["Our DFT code calculated the vibrations at Γ from displacements in r²SCAN+D4, for the relaxed crystal."], "in_general": "The harmonic frequencies at the zone centre of the primitive cell are calculated in the ground state's own method and magnetic order, for a metal or an insulator. They leave out the longitudinal shift, anharmonicity and the rest of the zone, so they can't show that a crystal is stable. Against 15 or more crystals' measurements, r²SCAN's and HSE06's highest frequency was typically 2 or 3% off, more if soft. Our DFT code gives the force constants, or VASP the forces on displaced atoms, from which our own scripts take them. The scripts impose the crystal's symmetry and the acoustic sum rule, and find the modes."}, "notes": ["Our DFT code calculated the vibrations at Γ from displacements in r²SCAN+D4, for the relaxed crystal."], "structure": {"origin_choice": 2, "cell": {"a": 6.543}, "sites": [["Sn", "8a", 0.125, 0.125, 0.125]], "relaxed_in": "r²SCAN+D4", "starting_structure": "a measured one from the Crystallography Open Database"}, "values": {"lowest_optical_vibration_at_Γ_in_cm⁻¹": 191, "highest_vibration_at_Γ_without_the_longitudinal_shift_in_cm⁻¹": 191}, "notes_on_the_results": {"notes": ["Optical vibrations at Γ in cm⁻¹: 191 (×3).", "The root mean square of all the frequencies at Γ, with the three acoustic ones as zero, is 135 cm⁻¹."]}, "run_times": {"this_calculation": ["Our DFT code, r²SCAN+D4 finite-difference Γ-point phonons with their ground state (2 atoms, 14×14×14 k-mesh): 6 s on 16 vCPUs (Intel Xeon)."]}}